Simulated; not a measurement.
{"formula": "GaS", "space_group": "P6_3/mmc", "property": "the elastic constants, and the bulk, shear and Young's moduli", "method": {"name": "small strains, starting from the crystal as relaxed in RPBE", "program": "our DFT code", "run_in": "RPBE", "as_run": ["Our DFT code strained the relaxed crystal, in RPBE."], "by_quantity": ["elastic constant C₁₁, elastic constant C₁₂, elastic constant C₁₃, elastic constant C₃₃, elastic constant C₄₄, elastic constant C₆₆: RPBE; from a calculation that gave no moduli"], "in_general": "The cell is strained slightly along each independent direction, its atoms are relaxed, and the elastic constants are read from the stresses, in the ground state's own method and magnetic order. The moduli are Hill's means for a dense polycrystal at 0 K. They say how a perfect crystal gives at first, and nothing of when it yields or breaks. Our DFT code, VASP or ABINIT gives the forces and stresses, and our own scripts fit the constants to them. Outside our DFT code they also relax the atoms, and they correct VASP's stress for its cutoff."}, "notes": ["Our DFT code strained the relaxed crystal, in RPBE."], "caution": "Some of these results are doubtful; see the notes after them.", "structure": {"cell": {"a": 3.676, "c": 19.245}, "sites": [["Ga", "4f", "1/3", "2/3", 0.1851], ["S", "4f", "1/3", "2/3", 0.629]], "relaxed_in": "RPBE", "starting_structure": "a measured one from the Crystallography Open Database"}, "values": {"bulk_modulus_in_GPa": null, "shear_modulus_in_GPa": null, "Young's_modulus_in_GPa": null}, "notes_on_the_results": {"notes": ["Elastic constants in GPa (atoms relaxed under strains of about 1%, x along a and y in the plane of a and b): C₁₁ = 79.7, C₁₂ = 17.5, C₁₃ = 0.5, C₃₃ = 1.8, C₄₄ = 0.2.", "Hill's mean would give a bulk modulus of 11.9 GPa and a shear modulus of 8.1 GPa. Those may be far off, and don't count as results, since the strain ε₄ costs too little to tell whether the crystal is mechanically stable."], "on_the_method": {"caveats": ["Its layers, chains or molecules are all but unbound in this functional, so its volume probably depends on where the relaxation stopped."]}}, "run_times": {"this_calculation": ["Our DFT code, RPBE relaxation in a fixed cell for the elastic constants, 5 runs (8 atoms, 128 k-points): from 3 s (1 step) to 29 s (5 steps) on 4 vCPUs (Intel Xeon), summing to 75 s."]}}